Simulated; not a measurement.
{"formula": "Ac4RhPtBr2", "space_group": "P2/m", "property": "orbital make-up of the electronic states", "method": {"name": "r²SCAN+rVV10, with Löwdin's projections of the states", "program": "our DFT code", "known_error": "In our tests on 61 crystals, our DFT code and VASP agreed within 0.05 eV on a centre and 1 point on a share nine times in ten, but another choice of orbitals often changes a share by 10 to 60% of itself, and typically moves a centre by 0.1 eV, or by 0.3 for an early metal's d and 0.7 for a metal's p."}, "notes": ["Our DFT code projects the states on free atoms' orbitals, made orthogonal by Löwdin's method, and our own script averages over energy, so counts and shares are approximate.", "A shell's centre is the mean energy of the middle 80% of its filled states, over all its element's atoms, and its marks are the means around their 10% and 90% points. Its count includes its share of the bonds, so a formally empty shell has one too.", "Energies are from the Fermi level, and states are counted down to −12 eV, or −17 for Ac 6d and Br 4p. A shell may have gaps between its marks, so its centre is a mean and needn't be a level. Weight in a distant band can pull a mark far out, and the centre too.", "Densities of states are of both spins, and are converged to about 5%, except beside narrow peaks and in dips. Those at the Fermi level are averaged over about 0.1 eV, so beside a steep edge they take in its tail.", "The rest of the states lies in shells that aren't named, such as most elements' outer s, or in no orbital, as between the atoms. Most metals' empty p shells aren't projected on, so their neighbours' counts and shares take in part of that weight.", "The d shell of Ac is wide enough to take in part of the neighbours' states, so its weight in the filled states and at the Fermi level can be too high.", "The f shell of Ac is empty in the free atom, so its count is mixed in from other states, and its weight in the filled states and at the Fermi level depends much on the projection.", "These states are calculated without spin–orbit coupling, which would split Br 4p and Pt 5d."], "structure": {"cell": {"a": 7.576, "b": 4.345, "c": 8.534, "beta": 107.25}, "sites": [["Ac", "2m", 0.2628, 0, 0.8031], ["Ac", "2n", 0.2283, 0.5, 0.1972], ["Rh", "1a", 0, 0, 0], ["Pt", "1e", 0.5, 0.5, 0], ["Br", "1f", 0, 0.5, 0.5], ["Br", "1g", 0.5, 0, 0.5]], "relaxed_in": "r²SCAN+rVV10", "starting_structure": "a calculated one from the Alexandria database"}, "values": {"filled_shells": {"Ac 6d": {"electrons_per_atom": 2.0, "centre_eV": -2.64, "lower_mark_eV": -6.3, "upper_mark_eV": -0.5}, "Ac 5f": {"electrons_per_atom": 0.3, "centre_eV": -3.07, "lower_mark_eV": -5.8, "upper_mark_eV": -0.5}, "Rh 4d": {"electrons_per_atom": 8.3, "centre_eV": -2.8, "lower_mark_eV": -3.2, "upper_mark_eV": -2.6}, "Pt 5d": {"electrons_per_atom": 8.7, "centre_eV": -4.01, "lower_mark_eV": -4.3, "upper_mark_eV": -3.7}, "Br 4p": {"electrons_per_atom": 5.3, "centre_eV": -5.85, "lower_mark_eV": -6.3, "upper_mark_eV": -5.0}}, "states_at_the_fermi_level_per_eV_per_atom": 0.52, "mean_states_per_eV_per_atom_in_ranges_from_the_fermi_level": {"−1.5 to 0 eV": 0.38, "−0.3 to 0 eV": 0.39, "0 to 0.3 eV": 0.64, "0 to 1.5 eV": 0.83}, "shares_at_the_fermi_level_percent": {"Ac 6d": 66, "Ac 5f": 10, "Br 4p": 2, "Rh 4d": 2, "Pt 5d": 1, "the rest": 20}, "states_at_the_fermi_level_per_eV_per_atom_of_its_element": {"Ac 6d": 0.68, "Ac 5f": 0.11, "Rh 4d": 0.063, "Pt 5d": 0.04, "Br 4p": 0.036}}, "ground_state": {"method": "r²SCAN+rVV10", "program": "our DFT code", "energy_above_hull_meV_per_atom": 0, "magnetic_order": "none"}, "notes_on_the_results": {"notes": ["Within 1.5 eV of the Fermi level the density of states, per eV and atom and averaged over about 0.1 eV, is highest (1.36) at +0.90 eV. Within 1.5 eV of the Fermi level it is lowest (0.17) at −0.35 eV."]}, "run_times": {"this_property": ["Our DFT code, r²SCAN+rVV10 single point with density of states (8 atoms, 200 k-points, 1,080-point k-mesh for the density of states): 99 s on 16 vCPUs (Intel Xeon)."]}}